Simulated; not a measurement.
{"formula": "ZrO2", "space_group": "P2_1/c", "property": "point defect", "of": {"defect": "B on Zr's site"}, "method": {"name": "DD-RSH-CAM supercell at one k-point, with the atoms relaxed from where r²SCAN left them after a search in PBEsol, and corrected for its size, with r²SCAN's changes of energy in a larger supercell of 144 atoms", "program": "VASP 6.6.1, with our DFT code for the band gap and the permittivities, and pydefect 0.10.1 for the correction", "known_error": "This sort of defect wasn't checked systematically, but donors' levels deeper than 0.1 eV were 0.4 eV from measured ones on average, and anion vacancies' 0.2 eV; those tests had no larger supercell and no relaxation in the hybrid. This method failed a later check on impurities of many sorts, though it would have passed without the cases in Ge. It missed 6 of 24 measured levels, and we allowed at most a fifth. With each missed one put at a band edge, it was off by 19% of the gap on average, and a guess of mid-gap by 28%. That leaves out 82 more, which it hadn't settled or hadn't been run for. Of the 17 in hosts other than Ge it missed 3, and was off by 14%, against that guess's 25%."}, "notes": ["Charges from +3 to −1 were calculated, in a supercell of 72 atoms whose images lie 9.6 Å apart. There, at one mean-value k-point, away from Γ, VASP relaxed 59 defect structures with PBEsol, and then, with r²SCAN, the best at each charge that the defect held. A relaxation stops, often at its first step in the second functional, once it is predicted to gain under 4 meV more in the first or 8 meV in the second, and that gain is counted. One that runs out of steps may have up to 50 meV left. The size correction (after Kumagai and Oba) uses a static permittivity of 17 to 23 by axis.", "Each charge's spin was chosen at a k-point that splits degenerate levels, and in PBEsol unless another came close there, so a higher one may be the true one. Only the nearest neighbours are listed, so longer bonds may be left out.", "The remaining notes are on the crystal's structure and ground state.", "The gap in r²SCAN is typically 20 to 30% too narrow, by our tests."], "caution": "Some of these results are doubtful; see the notes after them.", "values": {"host_band_gap_eV": 6.27, "stable_charges": null, "transition_levels": [{"charges": "+3/0", "above_valence_band_eV": null, "below_conduction_band_eV": null}, {"charges": "0/-1", "above_valence_band_eV": 1.76, "below_conduction_band_eV": 4.52}], "capture_of_a_carrier": {"charge_before": 0, "captures": "electron", "zero_phonon_line_eV": 4.52, "relaxation_energy_eV": 1.55, "mean_phonon_energy_meV": 61, "huang_rhys_factor": 25.4, "classical_barrier_to_nonradiative_capture_eV": 1.41, "emission_peak_if_radiative_eV": 2.96, "emission_width_at_300_K_eV": 0.8}}, "structure": {"cell": {"a": 5.154, "b": 5.225, "c": 5.332, "beta": 99.41}, "sites": [["Zr", "4e", 0.2239, 0.0422, 0.2903], ["O", "4e", 0.0503, 0.7427, 0.5222], ["O", "4e", 0.4313, 0.1674, 0.6551]], "relaxed_in": "r²SCAN", "starting_structure": "a measured one from the Crystallography Open Database"}, "ground_state": {"method": "r²SCAN", "program": "our DFT code", "energy_above_hull_meV_per_atom": 0, "magnetic_order": "none"}, "notes_on_the_results": {"notes": ["VASP then relaxed the perfect cell and six of the defect's structures in DD-RSH-CAM, on the same lattice. The perfect cell's atoms moved by up to 0.05 Å, which gained 0.12 eV, and the defect's structures were given the same moves beforehand. The valence-band top is the perfect cell's highest level, moved by r²SCAN's step from its k-point to the true top. The gap of 6.27 eV is DD-RSH-CAM's by our DFT code on r²SCAN's structure, plus the 0.11 eV by which relaxing widened it at the cell's k-point. DD-RSH-CAM's share of exact exchange falls from 100% at short range to 21% at long range, which is the inverse of the crystal's electronic permittivity, and is half way between at 0.3 Å. Where a band edge is made of d levels whose shell isn't full, DD-RSH-CAM's gap can be far too wide: by 1 to 3 eV in the monoxides from MnO to NiO (Liu et al., 2020, J. Phys.: Condens. Matter 32, 015502). In our tests it is 0.7 eV too wide in TiO₂, whose shell is empty, and in LiCoO₂, whose cobalt has no moment, it is 6.5 eV where HSE06 gives 4.2.", "The study in r²SCAN has these doubts. The closed shell at a charge of +1 came out unstable beside a stable open one, from whose structure it wasn't started. So a lower form or spin of it may have been missed, and its energy and levels aren't settled. By this method a hole also traps itself in the perfect crystal, by 0.38 eV, so no more than the rest of its depth binds it to the defect. The hybrid started only from its structures, so a level beside a charge of +1 isn't settled here either.", "With r²SCAN, VASP also relaxed the states that are stable or nearly so in a larger supercell, of 144 atoms whose images lie 12.5 Å apart, and corrected them likewise. That changed their energies by +0.13 eV at +2, +0.11 eV at +1, +0.04 eV at 0 and +0.08 eV at −1. DD-RSH-CAM wasn't run in that cell, and its energies at those charges are given the same changes.", "As the Fermi level rises through the gap, the defect's charge seems to go from +3 to 0, then −1. (+3/0) isn't settled, and came out 1.63 eV above the valence-band top and 4.65 eV below the conduction-band bottom. It takes more than one electron at once (negative U), and there the charge +2 lies 0.25 eV higher and +1 lies 0.26 eV higher. (0/−1) lies 1.76 eV above the valence-band top and 4.52 eV below the conduction-band bottom.", "Counting from the valence-band top, the study from r²SCAN's energies, in HSE06's gap of 5.2 eV, has (+2/0) unsettled at 0.74 eV; (0/−1) at 1.04 eV. That puts (0/−1) 4.16 eV below HSE06's conduction-band bottom. That study's energy at a charge of 0 isn't plain r²SCAN's, whose self-interaction tends to spread a carrier. The trapped hole's energy is taken from its orbital, as calculated in the same structure without that carrier. Not all of that study's levels are settled.", "At a charge of −1, it has 3 O at 1.38 Å, where Zr had 7 O at 2.05 to 2.28 Å (of which 4 O are now 3.17 to 3.43 Å away), and lies 1.3 Å off the site. At a charge of 0, with one unpaired electron and 69% of the atoms' spin on one O, it has 3 O at 1.38 Å, where Zr had 7 O at 2.05 to 2.28 Å (of which 4 O are now 3.16 to 3.45 Å away), and lies 1.3 Å off the site. At a charge of +3, with two unpaired electrons and 93% of the atoms' spin on two O, it has 3 O at 1.36 to 1.41 Å, where Zr had 7 O at 2.05 to 2.28 Å (of which 4 O are now 2.93 to 3.41 Å away), and lies 1.4 Å off the site, and 2 O atoms have moved 0.8 to 0.9 Å off their sites, and two O have formed a bond of 1.19 Å.", "At a charge of +1 it can rearrange, but the best such structure that was found misses being stable by 0.26 eV where it comes nearest: it has 3 O at 1.38 Å, where Zr had 7 O at 2.05 to 2.28 Å (of which 4 O are now 2.71 to 3.43 Å away), and lies 1.3 Å off the site, and one O atom has moved 1.2 Å off its site, and two O have formed a bond of 1.46 Å.", "The defect's own relaxation in DD-RSH-CAM gained 0.51 eV at +3, 0.28 eV at +2, 0.09 eV at +1, 0.08 eV at 0 and 0.06 eV at −1. With self-interaction taken out, the study in r²SCAN traps a hole 1.04 eV from the valence-band top, at a charge of 0. Methods can differ by half an eV or more on such a carrier, even on one structure.", "At a charge of 0 the defect can capture an electron from the conduction-band bottom, which frees 4.52 eV. The atoms then move, by 2.6 amu^½ Å in mass-weighted distance, and give 1.55 eV to phonons, so the emission peaks at 2.96 eV. Of that relaxation, 0.31 eV is the correction for the cell's size, mostly for the ions' polarisation beyond it. The motion and its forces are only those within the cell. By the forces that set off that motion, the phonons' mean energy is 61 meV, and so the Huang–Rhys factor is 25. That makes the band 0.73 eV wide at half its height in the cold, and 0.80 eV at 300 K. The two states' parabolas cross 1.4 eV up, which is the classical barrier to capture without light. Any error in DD-RSH-CAM's gap passes into these energies. Stiff modes rule the phonons' mean energy, so the Huang–Rhys factor is a lower bound. This hybrid's light wasn't checked against measurement.", "This defect has no settled list of stable charges in r²SCAN, HSE06 or DD-RSH-CAM, so the functionals aren't compared on those, or on whether it has donor or acceptor levels. The one level that can be compared is (0/−1): r²SCAN and DD-RSH-CAM put it 20% and 28% of the way up their gaps, and differ by 8% of the gap. Levels that aren't settled in r²SCAN, HSE06 or DD-RSH-CAM are left out of this comparison, and the functionals may differ more on those. These results aren't independent: each hybrid starts from r²SCAN's structures and spins and tries no other charge, and r²SCAN takes HSE06's band edges.", "Across a series of dopants on Zr's site in this crystal, r²SCAN, HSE06 and DD-RSH-CAM mostly agree on the trend of the levels that all three give as values. Among 13 dopants, 30 pairs of those levels have the same charges and lie at least 5% of the gap apart in some functional, and all three put 29 of these pairs in the same order. That leaves out any level that one of them doesn't settle, on which they may agree less. On whether a dopant can turn positive, negative, both or neither anywhere in the gap, they agree for 10 of the 10 whose stable charges all three give."]}, "run_times": {"this_property": ["Our DFT code, r²SCAN DFPT permittivity and Born charges with their ground state (12 atoms, 72 k-points, further k-points of its own for the field's response): 9 s on 16 vCPUs (Intel Xeon).", "Our DFT code, RPA@r²SCAN dielectric matrix at one q-point with its ground state (12 atoms, 4 k-points, 1,272 empty bands, 150 eV screening cutoff): 15 s on 16 vCPUs (AMD EPYC).", "Our DFT code, DD-RSH-CAM single point (12 atoms, 40 k-points): 30 s on 16 vCPUs (Intel Xeon).", "Our DFT code, DD-RSH-CAM's screened stand-in single point with band energies (12 atoms, 40 k-points, bands at 5 k-points): 45 s on 16 vCPUs (AMD EPYC).", "Our DFT code, r²SCAN single point (12 atoms, 72 k-points): 8 s on 4 vCPUs (AMD EPYC).", "Our DFT code, HSE06 single point with band energies (12 atoms, 40 k-points, bands at 5 k-points): 29 s on 16 vCPUs (AMD EPYC).", "Our DFT code, r²SCAN single point with band energies (12 atoms, 126 k-points, bands at 4 k-points): 7 s on 4 vCPUs (AMD EPYC).", "Our DFT code, r²SCAN DFPT Γ-point phonons, permittivity and Born charges with their ground state (12 atoms, 72 k-points, further k-points of its own for the field's response): 28 s on 16 vCPUs (Intel Xeon).", "pydefect, finite-size charge corrections, 77 runs: 1 to 4 s each on 4 vCPUs (AMD EPYC), summing to 2.9 min.", "Its runs, timed or not, include those on the perfect crystal, and the semilocal search for the defect's structures."]}}